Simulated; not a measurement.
{"formula": "K4Br2ClF", "space_group": "Imma", "property": "effective masses", "method": {"name": "r²SCAN+rVV10 without spin–orbit coupling or phonons, as the bare bands' conductivity masses, averaged over each edge's carriers at 300 K", "program": "The DFT code and BoltzTraP2 26.3.1", "known_error": "We have no test on bands as narrow as its holes', whose masses depend strongly on the functional, and whose real carriers often hop as small polarons, while in our tests the electrons' masses of 12 semiconductors were 8% off HSE06's."}, "notes": ["A carrier's mass is the harmonic mean over directions.", "The distance to the next band is the least at one k-point, among the states within 0.1 eV of the edge.", "Values are capped at 50 mₑ. A heavier mass is only rough, and the interpolation's noise can make it far too light.", "The remaining notes are on the crystal's structure and ground state.", "The gap of a halide in r²SCAN+rVV10 is typically 25 to 35% too narrow, by our tests."], "values": {"electron_mass_mₑ": 0.45, "electron_masses_by_direction_mₑ": {"along b": 0.43, "along c": 0.46, "along a": 0.47}, "electron_density_of_states_mass_mₑ": 0.45, "effective_density_of_conduction_states_at_300_K_per_cm3": 7.5e+18, "conduction_bottom_at": "Γ", "distance_to_the_next_conduction_band_eV": 1.23, "hole_mass_mₑ": 3.2, "hole_masses_by_direction_mₑ": {"along a": 1.1, "along c": "over 50", "along b": "over 50"}, "hole_density_of_states_mass_mₑ": 6.0, "effective_density_of_valence_states_at_300_K_per_cm3": 3.7e+20, "valence_top_at": "Γ", "distance_to_the_next_valence_band_eV": 0.08}, "structure": {"cell": {"a": 8.723, "b": 8.748, "c": 12.318}, "sites": [["K", "8h", 0, 0.0307, 0.7461], ["K", "8i", 0.2418, 0.25, 0.5214], ["Br", "4a", 0, 0, 0], ["Br", "4c", 0.25, 0.25, 0.25], ["Cl", "4b", 0, 0, 0.5], ["F", "4d", 0.25, 0.25, 0.75]], "relaxed_in": "r²SCAN+rVV10", "starting_structure": "a calculated one from the Alexandria database"}, "ground_state": {"method": "r²SCAN+rVV10", "program": "dft", "energy_above_hull_meV_per_atom": 60, "magnetic_order": "none"}, "notes_on_the_results": {"notes": ["Holes, whose edge lies at Γ: 1.09 mₑ along a, 54 along c and 84 along b, with a harmonic mean of 3.16. Their density-of-states mass, with all bands and valleys, is 6.03 mₑ. At the edge's own wavevector, the next band lies 0.16 eV lower. Among the states within 0.1 eV of the edge, that vertical distance falls to about 0.08 eV."]}, "run_times": {"this_property": ["r²SCAN+rVV10 single point with band energies, 5 runs (16 atoms, 3×3×3 k-mesh): from 8 s (bands at 27 k-points) to 28 s (bands at 320 k-points) on 16 vCPUs (Intel Xeon), summing to 93 s.", "r²SCAN+rVV10 single point with band energies (16 atoms, 3×3×3 k-mesh, bands at 4 k-points): 11 s on 4 vCPUs (Intel Xeon).", "BoltzTraP2, band interpolation and Boltzmann transport (16 atoms, 7 bands, 348 irreducible k-points): 10 s on 4 vCPUs (AMD EPYC).", "Together these used 26 vCPU-minutes."]}}